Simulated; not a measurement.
{"formula": "Au3InSn", "space_group": "P2_1/m", "property": "electric field gradients and quadrupole couplings", "method": {"name": "r²SCAN", "program": "dft", "known_error": "These runs use's own PAW data, which differ from the ground state's."}, "notes": ["The gradients are for atoms at rest. Vzz is the tensor's principal value of largest size. A coupling is the size of eQVzz/h, for the isotope's tabulated quadrupole moment Q (Stone, IAEA, INDC(NDS)-0833, 2021). A site's number counts its element's sites in the structure's order.", "Spin–orbit coupling is left out, which can move the gradients at and beside Au, In and Sn. In our tests it moved some heavy elements' by next to nothing, and Bi's in Bi₂Se₃ by over half."], "caution": "Some of these results are doubtful; see the notes after them.", "structure": {"cell": {"a": 5.488, "b": 7.106, "c": 5.687, "beta": 105.86}, "sites": [["Au", "2e", 0.0222, 0.25, 0.2917], ["Au", "4f", 0.3066, 0.5508, 0.122], ["In", "2e", 0.5706, 0.25, 0.4144], ["Sn", "2e", 0.1648, 0.25, 0.7909]], "relaxed_in": "r²SCAN", "starting_structure": "a calculated one from the Alexandria database"}, "values": {"sites": {"Au1": {"Vzz_1e21_V_per_m2": 6.89, "asymmetry": 0.51, "Vzz_axis": "along b", "isotope": "197Au", "quadrupole_coupling_size_MHz": 91.1, "highest_NQR_line_MHz": 47.5}, "Au2": {"Vzz_1e21_V_per_m2": -9.81, "asymmetry": 0.41, "Vzz_axis": "towards a neighbouring Au", "isotope": "197Au", "quadrupole_coupling_size_MHz": 130, "highest_NQR_line_MHz": 66.7}, "In": {"Vzz_1e21_V_per_m2": -6.4, "asymmetry": 0.6, "isotope": "115In", "quadrupole_coupling_size_MHz": 120, "highest_NQR_line_MHz": 19.3}, "Sn": {"Vzz_1e21_V_per_m2": -13.2, "asymmetry": 0.97}}}, "ground_state": {"method": "r²SCAN", "program": "dft", "energy_above_hull_meV_per_atom": 65, "magnetic_order": "none"}, "notes_on_the_results": {"notes": ["By Löwdin's projections in the DFT code, Au1's d orbitals hold 9.70 electrons, and dxy + dx²−y² − (dxz + dyz)/2 − dz² is −0.11, with z along the axis of Vzz; Au2's d orbitals hold 9.68 electrons, and dxy + dx²−y² − (dxz + dyz)/2 − dz² is +0.03, with z along the axis of Vzz. These counts move charge from anions to cations, so they compare only between sites with like neighbours, and to about 0.03 electron. A positive imbalance makes Vzz more positive, but uneven p orbitals, which aren't counted, often outweigh it.", "The gradient at Au1 and Au2 is less sure than the known error says. Those of linear gold(I) were 11 to 38% too small, and those of square-planar gold(III) up to 1.9 mm/s off, most of all where the measured one is near zero.", "At In and Sn, a coarser mesh of k-points may change the gradient by up to a quarter, or by 0.04 × 10²¹ V/m² where it is small.", "Where the asymmetry is near 1, Vzz's sign and axis say little.", "The remaining notes are on the crystal's structure and ground state.", "Another structure of this formula, one from Alexandria in space group Pmmn, lies 37 meV per atom below the crystal."]}, "run_times": {"this_property": ["r²SCAN single point with electric field gradients (10 atoms, 1,872 k-points): 80 s on 16 vCPUs (Intel Xeon).", "r²SCAN single point with electric field gradients on a coarser k-mesh as a check (10 atoms, 882 k-points): 2.0 min on 4 vCPUs (Intel Xeon).", "r²SCAN single point (10 atoms, 432 k-points): 32 s on 16 vCPUs (Intel Xeon).", "Together these used 38 vCPU-minutes."]}}